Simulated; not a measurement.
{"formula": "CaRuF6", "space_group": "P312", "property": "orbital make-up of the electronic states", "method": {"name": "r²SCAN, with Löwdin's projections of the states", "program": "our DFT code", "known_error": "In our tests on 61 crystals, our DFT code and VASP agreed within 0.05 eV on a centre and 1 point on a share nine times in ten, but another choice of orbitals often changes a share by 10 to 60% of itself, and typically moves a centre by 0.1 eV, or by 0.3 for an early metal's d and 0.7 for a metal's p."}, "notes": ["Our DFT code projects the states on free atoms' orbitals, made orthogonal by Löwdin's method, and our own script averages over energy, so counts and shares are approximate.", "A shell's centre is the mean energy of the middle 80% of its filled states, over all its element's atoms, and its marks are the means around their 10% and 90% points. Its count includes its share of the bonds, so a formally empty shell has one too.", "What a shell has below the lowest energy that is counted, as in the 2s bands of N, O and F, is left out, so its count can be short.", "Energies are from the valence-band top, and states are counted down to −12 eV. A shell may have gaps between its marks, so its centre is a mean and needn't be a level. Weight in a distant band can pull a mark far out, and the centre too.", "The shares of the highest filled and the lowest empty state are means over any states that are degenerate with them. Those within 0.3 eV can differ, since a flatter band nearby can outweigh that state.", "The rest of the states lies in shells that aren't named, such as most elements' outer s, or in no orbital, as between the atoms. Most metals' empty p shells aren't projected on, so their neighbours' counts and shares take in part of that weight.", "The empty d shell of Ca is projected on for the shares, and not for the counts.", "The d shell of Ca is wide enough to take in part of the neighbours' states, so its weight in the filled states can be too high.", "The remaining notes are on the crystal's structure and ground state.", "r²SCAN can choose the wrong magnetic order, or give one to a crystal that really has none."], "caution": "The crystal's structure or ground state is in some doubt; see the notes after the results.", "values": {"filled_shells": {"Ru 4d": {"electrons_per_atom": 5.5, "centre_eV": -4.08, "lower_mark_eV": -7.3, "upper_mark_eV": -0.2}, "F 2p": {"electrons_per_atom": 5.6, "centre_eV": -4.8, "lower_mark_eV": -6.7, "upper_mark_eV": -3.4}}, "shares_within_0.3_eV_of_the_valence_band_top_percent": {"Ru 4d": 72, "F 2p": 26, "Ca 3d": 1, "the rest": 2}, "shares_within_0.3_eV_of_the_conduction_band_bottom_percent": {"Ru 4d": 76, "F 2p": 22, "Ca 3d": 1, "the rest": 2}, "shares_of_the_highest_filled_state_percent": {"Ru 4d": 71, "F 2p": 27, "the rest": 1}, "shares_of_the_lowest_empty_state_percent": {"Ru 4d": 76, "F 2p": 21, "Ca 3d": 1, "the rest": 2}}, "structure": {"cell": {"a": 5.152, "c": 5.043}, "sites": [["Ca", "1a", 0, 0, 0], ["Ru", "1d", "1/3", "2/3", 0.5], ["F", "6l", 0.0351, 0.366, 0.2721]], "relaxed_in": "r²SCAN", "starting_structure": "a calculated one from the Alexandria database"}, "ground_state": {"method": "r²SCAN", "program": "our DFT code", "energy_above_hull_meV_per_atom": 0, "magnetic_order": "antiferromagnetic", "kind_of_order_is_decided_in_this_method": false}, "notes_on_the_results": {"notes": ["The remaining notes are on the crystal's structure and ground state.", "The magnetic order is undecided, since the lowest states are too close to rank with confidence.", "In its magnetic order, a distortion strains the crystal by up to 0.9% and shifts atoms by up to 0.03 Å, which is averaged out in the structure that is given.", "Without a U, the gap in r²SCAN of a compound with moments on an open d shell can be several times too narrow.", "The ground state leaves out spin–orbit coupling, which is strong on Ru, and can change or remove the moments, and with them the order and any gap."]}, "run_times": {"this_property": ["Our DFT code, r²SCAN single point with density of states, 2 runs (32 atoms, 5×5×5 k-mesh, 9×9×9 k-mesh for the density of states, spin-polarised): 13 to 15 min each on 16 vCPUs (AMD EPYC).", "Of these, the runs added for the analysis of the shells (methods run: r²SCAN) used 3.9 vCPU-hours.", "Of these, the runs added for the analysis of the band edges (methods run: r²SCAN) used 3.6 vCPU-hours.", "A calculation may also rest on runs that weren't added for it."]}}